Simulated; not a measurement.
{"formula": "ZrW2", "space_group": "Fd-3m", "property": "Bader charges", "method": {"name": "r²SCAN, with Bader's analysis of the density", "program": "our DFT code", "known_error": "In our tests on over 100 crystals, our DFT code's and VASP's mean charges of an element differed by 0.01 e in the median, and by about 0.3 e at most, in perchlorates, where our DFT code's match a calculation with all the electrons."}, "notes": ["A Bader charge is not an oxidation state: in a salt it's usually smaller, and in an alloy it also counts how the atoms share the space.", "Our own script averages the atoms' charges, and gives any maximum of the density on a bond between two like atoms of a non-metal or metalloid to those atoms.", "Electrons between the atoms, as in an electride, count as an atom's unless the density has a maximum there.", "The values leave out spin–orbit coupling."], "caution": "The crystal's structure or ground state is in some doubt; see the notes after the results.", "values": {"mean_charges_e": {"Zr": 1.54, "W": -0.77}, "mean_basin_volumes_Å3": {"Zr": 14.3, "W": 20.6}}, "structure": {"origin_choice": 2, "cell": {"a": 7.632}, "sites": [["Zr", "8a", 0.125, 0.125, 0.125], ["W", "16d", 0.5, 0.5, 0.5]], "relaxed_in": "r²SCAN", "starting_structure": "a measured one from the Crystallography Open Database"}, "ground_state": {"method": "r²SCAN", "program": "our DFT code", "energy_above_hull_meV_per_atom": 0, "magnetic_order": "none"}, "notes_on_the_results": {"notes": ["The remaining notes are on the crystal's structure and ground state.", "Learned potentials relaxed some other structures of this formula and put them higher, and DFT didn't calculate them, so one may still be lower."]}, "run_times": {"this_property": ["Our DFT code, r²SCAN single point with Bader charges (6 atoms, 9×9×9 k-mesh): 8 s on 4 vCPUs (AMD EPYC)."]}}